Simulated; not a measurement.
{"material": "amorphous C₄₂Si₄₂N₁₆ at 2.716 g/cm³", "nominal_atomic_percent": {"C": 42.0, "N": 16.0, "Si": 42.0}, "how_its_cells_were_made": "Learned potentials (NEPs) cooled 6 melts of about 100 atoms (starting temperature 3700 to 4400 K) at 8.2 to 39 K/ps, at the stated density. Of several coolings of each, the amorphous one of lowest energy was annealed by the learned potential PET-MAD. The amorphous ones were 6 from NEP89. VASP, in r²SCAN+rVV10 without spin, then relaxed each glass's atoms at 0 K. Springs hindered gas molecules from forming while it was hot. The density is an input. So fast a quench leaves far more dangling bonds than a real film has, and the composition may really crystallise or unmix.", "cell": "Number 2 of 6. One cell's values scatter about the glass's.", "atoms_in_the_cell": {"C": 42, "N": 16, "Si": 42}, "structure": {"method": "A learned potential's quench, last relaxed in r²SCAN+rVV10 by our DFT code.", "cubic_cell_side_angstrom": 10.527, "positions_angstrom": {"C": [[9.62, 8.05, 1.1], [6.28, 1.31, 5.52], [6.59, 8.67, 5.16], [2.08, 7.39, 7.32], [0.3, 5.11, 1.96], [10.11, 9.95, 5.1], [0.9, 9.26, 5.32], [9.75, 2.81, 1.8], [4.51, 9.02, 8.43], [3.63, 0.43, 0.32], [6.85, 3.2, 2.95], [5.07, 8.64, 1.0], [6.98, 9.53, 7.98], [9.88, 0.23, 7.68], [0.62, 0.39, 0.57], [8.38, 0.61, 2.56], [8.94, 4.85, 7.7], [6.72, 1.28, 0.36], [2.07, 2.21, 8.69], [4.29, 8.51, 2.26], [1.11, 8.56, 2.35], [6.44, 8.95, 0.96], [5.11, 6.85, 6.89], [5.42, 10.14, 7.84], [3.94, 9.32, 5.35], [9.39, 7.62, 6.85], [5.38, 0.34, 3.0], [7.74, 2.1, 7.66], [0.39, 5.92, 9.56], [4.97, 1.09, 8.2], [0.26, 9.71, 8.25], [2.1, 3.17, 10.07], [10.35, 3.97, 1.29], [7.14, 6.44, 1.2], [10.16, 8.64, 2.22], [4.64, 3.68, 7.04], [2.11, 8.2, 10.33], [2.42, 0.72, 3.36], [8.09, 0.81, 10.32], [6.99, 5.92, 2.3], [9.34, 0.01, 6.2], [9.62, 4.73, 6.51]], "N": [[3.58, 5.43, 1.28], [4.14, 2.94, 4.18], [10.06, 2.88, 9.12], [4.91, 3.2, 0.1], [2.38, 6.47, 3.62], [1.74, 7.65, 1.24], [7.7, 5.95, 4.95], [1.28, 3.66, 4.58], [3.31, 5.41, 9.05], [8.21, 7.03, 9.53], [5.87, 6.1, 9.1], [9.05, 2.52, 4.82], [7.57, 4.04, 10.15], [2.63, 1.42, 5.94], [5.35, 5.44, 4.53], [0.07, 6.48, 4.44]], "Si": [[1.05, 10.5, 2.36], [6.79, 0.09, 1.8], [9.4, 6.51, 8.41], [5.64, 1.95, 3.87], [5.98, 2.24, 7.15], [4.56, 4.17, 5.27], [0.35, 2.03, 7.84], [3.41, 2.0, 7.45], [6.19, 6.77, 5.44], [0.29, 6.56, 0.8], [0.65, 8.41, 7.0], [2.47, 10.38, 5.1], [7.19, 5.71, 10.02], [2.06, 6.63, 8.97], [8.07, 8.96, 6.43], [5.93, 7.75, 8.35], [3.69, 8.11, 6.89], [2.52, 2.34, 4.41], [6.56, 3.11, 0.81], [3.79, 9.14, 10.15], [8.6, 2.4, 3.13], [10.42, 3.23, 5.71], [9.44, 1.2, 0.93], [3.54, 4.37, 0.0], [8.16, 0.42, 8.6], [1.22, 7.72, 4.1], [5.55, 10.1, 5.99], [2.06, 1.36, 10.38], [3.78, 0.06, 2.18], [6.84, 4.93, 3.76], [0.44, 4.02, 10.06], [9.33, 6.27, 5.56], [9.55, 10.05, 3.35], [3.17, 6.8, 2.09], [0.69, 9.43, 9.93], [5.02, 1.49, 10.08], [5.16, 9.11, 3.84], [4.67, 5.4, 8.02], [8.14, 1.51, 5.91], [1.04, 5.24, 3.64], [8.47, 3.39, 8.75], [7.94, 8.07, 0.38]]}}, "density": {"method": "It's an input.", "g_per_cm3": 2.72}, "pressure": {"method": "The static pressure at that density, in r²SCAN+rVV10 by our DFT code.", "known_error": "It was within 1.5 GPa of VASP's in 19 films. It depends on the quench, and isn't a prediction of a deposited film's stress.", "gpa": -5.6}, "thermal_conductivity": {"method": "Calculated by the harmonic theory of Allen and Feldman, in r²SCAN+rVV10 without spin, by our plane-wave PAW DFT code. That relaxed the cell's atoms again at its volume, to 0.003 eV/Å, and found its force constants by perturbation theory, at 500 eV and the k-point (¼, ¼, ¼). They were interpolated to 4×4×4 wavevectors. The long-ranged forces of the Born charges are left out in this cell, where the filled and empty levels at that k-point, which may be a defect's, lie within 0.5 eV, and the levels there are smeared by 0.05 eV. A mode's diffusivity sums its couplings to the others by the heat flux, and we gave that sum's delta function a Gaussian's standard deviation of 1.8 meV, which is four spacings of the lower half of the modes. The modes have Bose–Einstein statistics, and the structure is frozen at every temperature. Anharmonicity, the long free paths of sound waves, any electrons' heat and a film's interfaces are left out.", "known_error": "It failed its check, and can read far too low. For 17 films of silicon nitride, silicon and carbon at room temperature, it gave a median 0.7 of the measured value, and 0.4 to 1.0 for eight in ten. It told them apart no better than one constant does. Hydrogenated silicon came out at a third of the measured value, and a bulk diamond-like carbon at under a tenth. Three carbon films read 0.8 to 1.5 at room temperature, and 0.4 to 0.9 at 100 K.", "cautions": ["Some of these results are doubtful; see the notes after them."], "at_300_k_w_per_m_k": 1.2, "along_x_y_and_z_at_300_k_w_per_m_k": [1.2, 1.23, 1.19], "by_temperature_w_per_m_k": {"100 K": 0.469, "150 K": 0.752, "200 K": 0.958, "250 K": 1.1, "300 K": 1.2, "400 K": 1.33, "500 K": 1.4, "600 K": 1.44}, "notes_on_the_results": {"cautions": ["In this cell, halving or doubling the Gaussian changes the value at 100 K by 21%."]}}, "run_times": ["r²SCAN+rVV10 relaxation, perturbation theory and Allen–Feldman sums in our DFT code (100 atoms): 428 s on 16 vCPUs (AMD EPYC)."]}